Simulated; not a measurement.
{"formula": "Hf(SO4)2", "space_group": "Pnma", "property": "electric field gradients and quadrupole couplings", "method": {"name": "r²SCAN", "program": "dft", "known_error": "In our tests on 74 crystals, 83 quadrupole couplings of various elements lay typically 10% from the measured ones, and within 25% four times in five, though small ones can be far off."}, "notes": ["The gradients are for atoms at rest. Vzz is the tensor's principal value of largest size. A coupling is the size of eQVzz/h, for the isotope's tabulated quadrupole moment Q (Stone, IAEA, INDC(NDS)-0833, 2021). A site's number counts its element's sites in the structure's order.", "Spin–orbit coupling is left out, which can move the gradients at and beside Hf. In our tests it moved some heavy elements' by next to nothing, and Bi's in Bi₂Se₃ by over half.", "The remaining notes are on the crystal's structure and ground state.", "The gap in r²SCAN is typically 20 to 30% too narrow, by our tests."], "values": {"sites": {"Hf": {"Vzz_1e21_V_per_m2": -9.76, "asymmetry": 0.78, "isotope": "177Hf", "quadrupole_coupling_size_MHz": 795, "highest_NQR_line_MHz": 159}, "S1": {"Vzz_1e21_V_per_m2": -1.22, "asymmetry": 0.08, "isotope": "33S", "quadrupole_coupling_size_MHz": 2.05, "highest_NQR_line_MHz": 1.03}, "S2": {"Vzz_1e21_V_per_m2": -4.58, "asymmetry": 0.1, "isotope": "33S", "quadrupole_coupling_size_MHz": 7.68, "highest_NQR_line_MHz": 3.85}, "O1": {"Vzz_1e21_V_per_m2": 14.9, "asymmetry": 0.04, "Vzz_axis": "towards a neighbouring S", "isotope": "17O", "quadrupole_coupling_size_MHz": 9.23, "highest_NQR_line_MHz": 2.77}, "O2": {"Vzz_1e21_V_per_m2": 12.4, "asymmetry": 0.03, "Vzz_axis": "towards a neighbouring S", "isotope": "17O", "quadrupole_coupling_size_MHz": 7.68, "highest_NQR_line_MHz": 2.3}, "O3": {"Vzz_1e21_V_per_m2": 14.8, "asymmetry": 0.23, "Vzz_axis": "towards a neighbouring S", "isotope": "17O", "quadrupole_coupling_size_MHz": 9.13, "highest_NQR_line_MHz": 2.71}, "O4": {"Vzz_1e21_V_per_m2": 15.0, "asymmetry": 0.08, "Vzz_axis": "towards a neighbouring S", "isotope": "17O", "quadrupole_coupling_size_MHz": 9.3, "highest_NQR_line_MHz": 2.79}, "O5": {"Vzz_1e21_V_per_m2": 14.9, "asymmetry": 0.06, "Vzz_axis": "towards a neighbouring S", "isotope": "17O", "quadrupole_coupling_size_MHz": 9.21, "highest_NQR_line_MHz": 2.76}, "O6": {"Vzz_1e21_V_per_m2": 15.1, "asymmetry": 0.08, "Vzz_axis": "towards a neighbouring S", "isotope": "17O", "quadrupole_coupling_size_MHz": 9.32, "highest_NQR_line_MHz": 2.79}}}, "structure": {"cell": {"a": 8.594, "b": 5.447, "c": 10.913}, "sites": [["Hf", "4c", 0.2448, 0.25, 0.1036], ["S", "4c", 0.1467, 0.25, 0.4072], ["S", "4c", 0.4986, 0.25, 0.6554], ["O", "4c", 0.07, 0.25, 0.9677], ["O", "4c", 0.1077, 0.25, 0.746], ["O", "4c", 0.2612, 0.25, 0.307], ["O", "4c", 0.4869, 0.25, 0.1428], ["O", "8d", 0.1057, 0.5327, 0.1621], ["O", "8d", 0.1674, 0.0287, 0.4825]], "relaxed_in": "r²SCAN", "starting_structure": "a calculated one from the Materials Cloud three-dimensional crystals database, as copied in the data set Massive Atomic Diversity"}, "ground_state": {"method": "r²SCAN", "program": "dft", "energy_above_hull_meV_per_atom": 0, "magnetic_order": "none"}, "notes_on_the_results": {"notes": ["By Löwdin's projections, O1's p orbital along the axis of Vzz holds 1.45 electrons, and the two across it 1.79 each on average; O4's p orbital along the axis of Vzz holds 1.44 electrons, and the two across it 1.78 each on average; O6's p orbital along the axis of Vzz holds 1.45 electrons, and the two across it 1.79 each on average. These counts move charge from anions to cations, so they compare only between sites with like neighbours, and to about 0.03 electron. In our tests such counts followed large changes of a gradient, but not always those of about 10%."]}, "run_times": {"this_property": ["r²SCAN single point with electric field gradients (44 atoms, 90 k-points): 14 s on 16 vCPUs (AMD EPYC).", "r²SCAN single point (44 atoms, 90 k-points): 24 s on 16 vCPUs (AMD EPYC).", "Together these used 10 vCPU-minutes."]}}